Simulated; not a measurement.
{"material": "amorphous Si₇₁N₁₈H₁₁ at 2.318 g/cm³", "family": "covalent amorphous films", "design": {"base": "Si", "second": "H", "second_percent": 11, "third": "N", "third_percent": 18, "fourth": null, "fourth_percent": 0, "packing": 95}, "nominal_atomic_percent": {"H": 11.0, "N": 18.0, "Si": 71.0}, "method": "One cell of this glass, which learned potentials quenched from the melt and DFT then relaxed. One cell's values scatter about the glass's. Springs hindered gas molecules from forming while it was hot, and where there is Si they also hinder any O from bonding to C or H. The density is an input. So fast a quench leaves far more dangling bonds than a real film has, and the composition may really crystallise or unmix. VASP then calculated the cells in r²SCAN+rVV10 at one k-point, without spin. A cell counts as relaxed if no force is over 0.15 eV/Å. A learned potential proposes how the ions follow a strain or a field, and directions in which it slides are pinned. That can leave one cell's modulus a fifth too high. The moduli are Voigt's averages, an upper bound. Neighbours are counted within 0.4 Å of the sum of their covalent radii but not across four-membered rings, and their means are over the atoms other than hydrogen. The mean bond length averages each kind of bond's median, and leaves out bonds to hydrogen. The formation energy is from the elements' crystals and molecules, whose runs had their own cutoff and k-meshes, with no correction. The electrons' responses are plain r²SCAN's. The spectrum is of independent electrons on a finer mesh, with the empty bands raised by HSE06's shift. The index is at 633 nm, from ε∞ in a finite field, with that spectrum's dispersion. A defect's absorption can pull a cell's index below √ε∞.", "check_against_measurements": {"summary": "Against measurements on deposited films, at their measured densities, this method's mean error, and its root-mean-square error in a change, were: Young's modulus 15% high and 31% (9 cases, and 4 with no value); index 31% high and 76% (10 cases, and 7 with no value); dielectric constant κ 4% low and 23% (13 cases, and 1 with no value). Over amorphous materials of all sorts, they were 1% high and 2% for 50 bond lengths, and 1% high and 13% for 53 coordination numbers. The index did no better than predicting no change. No formation energy or thermal conductivity was compared.", "properties": {"Young's modulus": {"bar": "missed, with an error in a change of 31%, against a bar of 22% and 143% for predicting no change", "least_change_taken_as_resolved": "37%"}, "dielectric constant κ": {"bar": "missed, with an error in a change of 23%, against a bar of 15% and 40% for predicting no change", "least_change_taken_as_resolved": "27%"}, "mean bond length": {"bar": "missed, with an error in a change of 2.7% among films, against a bar of 2% and 22% for predicting no change", "least_change_taken_as_resolved": "4%"}, "mean coordination number": {"bar": "missed, with an error in a change of 13% (15% among films), against a bar of 10% and 69% for predicting no change", "least_change_taken_as_resolved": "17%"}}, "failed": {"refractive index": "an error in a change of 76%, against a bar of 3.5% and 18% for predicting no change"}}, "atoms_in_the_cell": {"H": 12, "N": 20, "Si": 78}, "density_g_per_cm3": 2.318, "youngs_modulus_gpa": 112.339, "mean_coordination": 3.755, "mean_bond_length_angstrom": 2.17, "formation_energy_ev_per_atom": -0.084, "pressure_gpa": -0.716, "bulk_modulus_gpa": 68.762, "shear_modulus_gpa": 45.752, "failures": [], "structure_from_the_learned_potential": {"cubic_cell_side_angstrom": 12.116, "positions_angstrom": {"H": [[5.963, 7.897, 1.84], [4.566, 8.489, 12.06], [1.91, 8.387, 1.134], [4.757, 4.707, 11.888], [10.761, 7.997, 0.933], [1.663, 8.467, 4.016], [8.447, 8.759, 1.748], [9.647, 10.789, 2.162], [9.154, 0.727, 0.749], [7.498, 6.962, 0.731], [5.188, 6.427, 10.551], [8.489, 9.647, 9.122]], "N": [[5.862, 7.143, 10.295], [7.366, 4.807, 10.174], [9.706, 9.735, 11.389], [6.389, 11.726, 9.488], [8.639, 7.364, 10.268], [2.596, 4.889, 4.096], [4.767, 4.327, 2.393], [2.613, 5.933, 1.515], [12.059, 3.248, 11.078], [10.133, 3.394, 8.909], [1.906, 7.552, 3.648], [11.559, 7.93, 10.549], [6.897, 9.525, 11.133], [7.465, 2.247, 9.3], [6.054, 9.632, 7.49], [7.374, 6.493, 7.905], [9.073, 2.918, 11.44], [4.412, 9.689, 9.836], [10.26, 5.336, 10.737], [4.059, 11.54, 7.84]], "Si": [[8.752, 4.627, 11.307], [10.147, 0.189, 5.08], [7.292, 6.461, 9.62], [11.143, 8.91, 11.946], [5.669, 4.305, 0.886], [3.62, 1.835, 4.428], [8.806, 2.177, 0.899], [5.296, 10.688, 8.678], [5.401, 8.697, 10.867], [10.713, 2.791, 2.198], [2.515, 6.342, 9.739], [1.347, 0.085, 2.329], [9.645, 0.184, 8.85], [4.276, 2.198, 10.066], [2.852, 4.039, 9.921], [3.064, 4.542, 2.448], [10.241, 6.093, 4.044], [0.964, 5.789, 0.832], [4.816, 8.471, 2.588], [7.431, 9.597, 6.376], [10.288, 3.18, 7.176], [9.564, 11.417, 10.988], [5.492, 0.005, 0.702], [11.972, 9.506, 5.726], [2.983, 10.201, 7.336], [8.204, 5.243, 3.304], [6.978, 11.289, 11.097], [11.174, 5.076, 6.004], [11.042, 0.982, 7.104], [7.926, 0.742, 4.505], [6.99, 6.41, 4.89], [2.611, 9.842, 9.628], [6.881, 5.182, 6.845], [4.958, 7.559, 4.756], [7.141, 10.65, 4.07], [1.303, 2.185, 4.898], [0.963, 8.117, 9.692], [1.414, 3.924, 11.698], [2.175, 2.304, 1.3], [8.3, 7.406, 6.685], [8.92, 9.667, 2.822], [1.697, 11.025, 5.619], [2.793, 6.491, 4.724], [4.582, 2.314, 6.51], [11.95, 2.176, 0.317], [6.449, 2.091, 1.25], [9.786, 10.236, 6.119], [8.418, 9.04, 10.477], [11.72, 0.08, 11.573], [10.285, 6.849, 9.932], [3.968, 6.566, 7.929], [11.746, 1.111, 3.586], [1.887, 6.264, 6.886], [6.333, 3.51, 9.526], [10.503, 6.798, 7.527], [6.737, 1.363, 6.433], [0.386, 7.971, 7.388], [5.404, 2.892, 3.222], [5.118, 10.779, 2.753], [3.497, 0.946, 11.912], [2.703, 7.567, 2.09], [3.168, 11.724, 3.815], [3.451, 1.049, 8.067], [0.939, 4.425, 4.539], [4.71, 8.592, 6.878], [10.275, 8.52, 4.357], [11.726, 4.918, 2.63], [7.678, 5.532, 1.065], [1.114, 4.679, 8.519], [9.125, 2.283, 9.802], [7.373, 0.683, 8.529], [4.927, 4.376, 7.692], [8.092, 3.267, 6.398], [0.684, 10.554, 0.671], [1.843, 11.58, 10.991], [11.282, 4.196, 9.892], [7.586, 3.101, 4.137], [1.277, 0.908, 6.871]]}}, "structure_relaxed_by_dft": {"cubic_cell_side_angstrom": 12.116, "positions_angstrom": {"H": [[6.011, 7.852, 1.898], [4.623, 8.493, 12.113], [1.982, 8.478, 1.206], [4.769, 4.701, 11.859], [10.688, 8.024, 0.937], [1.044, 7.766, 3.784], [8.363, 8.702, 1.802], [9.639, 10.713, 2.114], [9.174, 0.721, 0.791], [7.499, 6.997, 0.702], [5.25, 6.424, 10.643], [8.5, 9.657, 9.071]], "N": [[5.878, 7.15, 10.301], [7.367, 4.805, 10.146], [9.725, 9.755, 11.335], [6.395, 11.746, 9.5], [8.644, 7.375, 10.227], [2.582, 4.841, 4.076], [4.758, 4.358, 2.384], [2.612, 5.967, 1.511], [12.032, 3.254, 11.089], [10.141, 3.372, 8.896], [2.058, 7.665, 3.727], [11.556, 7.94, 10.526], [6.918, 9.545, 11.101], [7.474, 2.234, 9.318], [6.08, 9.631, 7.499], [7.403, 6.496, 7.876], [9.082, 2.922, 11.435], [4.42, 9.699, 9.859], [10.248, 5.343, 10.693], [4.082, 11.536, 7.84]], "Si": [[8.752, 4.632, 11.288], [10.121, 0.167, 5.067], [7.291, 6.465, 9.59], [11.12, 8.905, 11.938], [5.668, 4.311, 0.873], [3.583, 1.849, 4.406], [8.835, 2.181, 0.899], [5.316, 10.688, 8.687], [5.416, 8.706, 10.882], [10.744, 2.794, 2.202], [2.566, 6.321, 9.926], [1.316, 0.013, 2.346], [9.637, 0.155, 8.798], [4.288, 2.21, 10.075], [2.815, 4.009, 9.935], [3.057, 4.565, 2.417], [10.242, 6.049, 4.02], [0.957, 5.873, 0.781], [4.87, 8.447, 2.638], [7.466, 9.62, 6.393], [10.264, 3.168, 7.159], [9.59, 11.444, 10.938], [5.496, 0.019, 0.728], [12.003, 9.52, 5.73], [3.013, 10.177, 7.343], [8.189, 5.254, 3.265], [6.976, 11.307, 11.112], [11.15, 5.062, 5.996], [11.046, 0.968, 7.082], [7.902, 0.752, 4.516], [7.022, 6.438, 4.875], [2.617, 9.824, 9.629], [6.884, 5.199, 6.808], [4.956, 7.535, 4.803], [7.144, 10.655, 4.1], [1.262, 2.161, 4.916], [0.981, 8.069, 9.689], [1.378, 3.972, 11.705], [2.142, 2.297, 1.302], [8.329, 7.447, 6.673], [8.895, 9.633, 2.836], [1.742, 11.004, 5.631], [2.804, 6.444, 4.746], [4.562, 2.352, 6.491], [11.963, 2.165, 0.309], [6.47, 2.111, 1.277], [9.799, 10.212, 6.125], [8.429, 9.048, 10.429], [11.735, 0.057, 11.614], [10.285, 6.856, 9.89], [3.942, 6.587, 8.025], [11.732, 1.078, 3.58], [1.929, 6.292, 6.89], [6.33, 3.504, 9.493], [10.52, 6.816, 7.496], [6.71, 1.374, 6.44], [0.426, 7.974, 7.372], [5.384, 2.928, 3.23], [5.125, 10.767, 2.782], [3.483, 0.961, 11.918], [2.761, 7.596, 2.127], [3.18, 11.716, 3.835], [3.476, 1.045, 8.057], [0.908, 4.395, 4.499], [4.732, 8.56, 6.931], [10.256, 8.482, 4.397], [11.727, 4.928, 2.573], [7.658, 5.557, 1.027], [1.132, 4.737, 8.53], [9.138, 2.265, 9.802], [7.372, 0.688, 8.517], [4.939, 4.414, 7.671], [8.073, 3.27, 6.403], [0.698, 10.505, 0.685], [1.847, 11.553, 11.019], [11.286, 4.192, 9.875], [7.56, 3.131, 4.143], [1.29, 0.882, 6.895]]}}, "run_times": ["melt and quenches on learned NEPs in LAMMPS, and an anneal on PET-MAD-S 1.6, 6 runs (105 to 110 atoms): 2,527 to 6,731 s each on 4 vCPUs (AMD EPYC, Intel Xeon).", "r²SCAN+rVV10 relaxation in VASP, 6 runs (105 to 110 atoms): 352 to 1,519 s each on 16 vCPUs (AMD EPYC, Intel Xeon).", "r²SCAN response to a field in VASP, 3 runs (105 to 110 atoms): 828 to 2,725 s each on 16 vCPUs (AMD EPYC, Intel Xeon).", "r²SCAN+rVV10 force constants in VASP, 3 runs (105 to 110 atoms): 599 to 1,226 s each on 16 vCPUs (AMD EPYC, Intel Xeon).", "r²SCAN+rVV10 elastic constants in VASP, 6 runs (105 to 110 atoms): 981 to 1,305 s each on 16 vCPUs (AMD EPYC, Intel Xeon).", "HSE06 levels in VASP, 4 runs (105 to 110 atoms): 115 to 162 s each on 16 vCPUs (AMD EPYC, Intel Xeon).", "r²SCAN optical spectrum in VASP, 4 runs (105 to 110 atoms): 547 to 886 s each on 16 vCPUs (AMD EPYC, Intel Xeon).", "r²SCAN response to a field in VASP, with no result: 92 s on 16 vCPUs (AMD EPYC)."]}